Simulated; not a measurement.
{"formula": "ScAlO3", "space_group": "Pnma", "property": "point defect", "of": {"defect": "O vacancy", "site": ["O", "8d", 0.1947, 0.5617, 0.6915]}, "method": {"name": "DD-RSH-CAM supercell at one k-point, with the atoms held where r²SCAN left them after a search in PBEsol, and corrected for its size", "program": "VASP 6.6.1, with our DFT code for the band gap and the permittivities, and pydefect 0.10.1 for the correction", "known_error": "Seven anion vacancies' levels were 0.2 eV from measured ones on average."}, "notes": ["Charges from +2 to −2 were calculated, in a supercell of 80 atoms whose images lie 9.9 Å apart. There, at one mean-value k-point, away from Γ, VASP relaxed eleven defect structures with PBEsol, and then, with r²SCAN, the best at each charge that the defect held. A relaxation stops, often at its first step in the second functional, once it is predicted to gain under 4 meV more in the first or 8 meV in the second, and that gain is counted. One that runs out of steps may have up to 50 meV left. The size correction (after Kumagai and Oba) uses a static permittivity of 16 to 20 by axis. Of two sites it is on the one that is lowest at a charge of +2, by 0.06 eV in PBEsol. Its other charges were started only there, and on another site its levels may differ.", "The remaining notes are on the crystal's structure and ground state.", "The gap in r²SCAN is typically 20 to 30% too narrow, by our tests."], "caution": "Some of these results are doubtful; see the notes after them.", "values": {"host_band_gap_eV": 8.24, "stable_charges": [2, 1, 0, -1], "further_charges_may_be_stable": true, "transition_levels": [{"charges": "+2/+1", "above_valence_band_eV": 4.3, "below_conduction_band_eV": 3.94}, {"charges": "+1/0", "above_valence_band_eV": 4.86, "below_conduction_band_eV": 3.38}, {"charges": "0/-1", "above_valence_band_eV": 7.16, "below_conduction_band_eV": 1.08}]}, "structure": {"cell": {"a": 5.223, "b": 7.211, "c": 4.929}, "sites": [["Sc", "4c", 0.0695, 0.25, 0.4784], ["Al", "4a", 0, 0, 0], ["O", "4c", 0.4555, 0.25, 0.6208], ["O", "8d", 0.1947, 0.5617, 0.6915]], "relaxed_in": "r²SCAN", "starting_structure": "a measured one from the Crystallography Open Database"}, "ground_state": {"method": "r²SCAN", "program": "our DFT code", "energy_above_hull_meV_per_atom": 15, "magnetic_order": "none"}, "notes_on_the_results": {"notes": ["VASP then ran DD-RSH-CAM on five of the defect's structures and on the perfect cell, with the atoms held. Those are the states that were stable in r²SCAN or might become so, and the hybrid hasn't tested any other charge. The valence-band top is the perfect cell's highest level, moved by r²SCAN's step from its k-point to the true top, and the gap of 8.2 eV is DD-RSH-CAM's by our DFT code. DD-RSH-CAM's share of exact exchange falls from 100% at short range to 24% at long range, which is the inverse of the crystal's electronic permittivity, and is half way between at 0.3 Å.", "A charge of −2 isn't counted, since its last carriers may belong to the host, and stay near the defect only in so small a cell. But it may be a real state of the defect.", "As the Fermi level rises through the gap, the defect's charge seems to go from +2 to +1, then 0, then −1, then −2. (+2/+1) lies 4.30 eV above the valence-band top and 3.94 eV below the conduction-band bottom. (+1/0) lies 4.86 eV above the valence-band top and 3.38 eV below the conduction-band bottom. (0/−1) lies 7.16 eV above the valence-band top and 1.08 eV below the conduction-band bottom. (−1/−2) isn't settled, and came out 8.13 eV above the valence-band top and 0.11 eV below the conduction-band bottom.", "Counting from the valence-band top, the study from r²SCAN's energies, in HSE06's gap of 6.6 eV, has (+2/+1) at 3.32 eV; (+1/0) at 3.92 eV; (0/−1) at 5.87 eV. That puts (+2/+1) 3.25 eV, (+1/0) 2.66 eV and (0/−1) 0.70 eV below HSE06's conduction-band bottom.", "At a charge of +2, its 2 nearest Al (at first 1.89 Å away) move about 0.25 Å outwards, and its nearest Sc (at first 2.11 Å away) moves about 0.2 Å outwards. At a charge of +1, with one unpaired electron and 42% of the atoms' spin on two Sc, its 2 nearest Al (at first 1.89 Å away) move about 0.15 Å outwards, and its nearest Sc (at first 2.11 Å away) moves about 0.05 Å outwards. At a charge of 0, its 2 nearest Al (at first 1.89 Å away) move by under 0.05 Å on average, and its nearest Sc (at first 2.11 Å away) moves about 0.05 Å inwards. At a charge of −1, with one unpaired electron and 69% of the atoms' spin on two Sc, its 2 nearest Al (at first 1.89 Å away) move by under 0.05 Å on average, and its nearest Sc (at first 2.11 Å away) moves about 0.2 Å inwards. At a charge of −2, its 2 nearest Al (at first 1.89 Å away) move about 0.05 Å inwards, and its nearest Sc (at first 2.11 Å away) moves about 0.25 Å inwards.", "At a charge of −2, DD-RSH-CAM leaves a force of 1.0 eV/Å, net of any in the perfect cell, on an atom, so that state might gain up to some tenths of an eV by relaxing.", "That near the conduction-band bottom, and at so high a charge, (−1/−2) may not lie in the gap at all, given the error of the correction for the cell's size.", "In the study in r²SCAN, the last electron at a charge of −1 is bound hardly more deeply, if at all, than one that traps itself in the perfect crystal, which gains 0.58 eV with its self-interaction avoided. So it may belong or pass to the host, and that charge may not be stable. In our tests on nine oxides of Zn, Cd or main-group metals, DD-RSH-CAM's gap was always wider than the measured one, by 0.7 eV on average. So this gap may be too wide, and levels may lie nearer one edge or both than is given."]}, "run_times": {"this_property": ["Our DFT code, r²SCAN DFPT permittivity and Born charges with their ground state (20 atoms, 72 k-points, further k-points of its own for the field's response): 7 s on 16 vCPUs (AMD EPYC).", "Our DFT code, RPA@r²SCAN dielectric matrix at one q-point with its ground state (20 atoms, 4 k-points, 774 empty bands, 150 eV screening cutoff): 13 s on 16 vCPUs (AMD EPYC).", "Our DFT code, DD-RSH-CAM single point (20 atoms, 36 k-points): 30 s on 16 vCPUs (AMD EPYC).", "Our DFT code, DD-RSH-CAM's screened stand-in single point with band energies (20 atoms, 36 k-points, bands at 4 k-points): 59 s on 16 vCPUs (AMD EPYC).", "Our DFT code, r²SCAN single point (20 atoms, 72 k-points): 7 s on 4 vCPUs (AMD EPYC).", "Our DFT code, HSE06 single point with band energies (20 atoms, 36 k-points, bands at 4 k-points): 47 s on 16 vCPUs (AMD EPYC).", "Our DFT code, r²SCAN single point with band energies (20 atoms, 96 k-points, bands at 4 k-points): 13 s on 4 vCPUs (AMD EPYC).", "Our DFT code, r²SCAN DFPT Γ-point phonons, permittivity and Born charges with their ground state (20 atoms, 72 k-points, further k-points of its own for the field's response): 28 s on 16 vCPUs (AMD EPYC).", "pydefect, finite-size charge corrections, 17 runs: 2 to 3 s each on 4 vCPUs, summing to 35 s.", "Its runs, timed or not, include those on the perfect crystal, and the semilocal search for the defect's structures."]}}